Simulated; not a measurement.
{"formula": "Cs2LiCmI6", "space_group": "Fm-3m", "property": "electric field gradients and quadrupole couplings", "method": {"name": "r²SCAN+rVV10", "program": "dft", "known_error": "In our tests on 74 crystals, none a known magnet or with a U, 83 quadrupole couplings lay typically 10% from the measured ones, but small ones can be far off, and in four salts with nearly degenerate d orbitals Fe's Mössbauer splittings were mostly 1.6 to 3 times too large."}, "notes": ["The gradients are for atoms at rest. Vzz is the tensor's principal value of largest size. A coupling is the size of eQVzz/h, for the isotope's tabulated quadrupole moment Q (Stone, IAEA, INDC(NDS)-0833, 2021).", "Spin–orbit coupling is left out, which can move the gradients at and beside Cm and I. In our tests it moved some heavy elements' by next to nothing, and Bi's in Bi₂Se₃ by over half.", "The gradients are those of the magnetic state, whose order, uneven filling of the orbitals or slight distortion can give a site a gradient or an asymmetry that the structure's symmetry forbids. Where it makes a site's atoms differ, the largest is given. An NQR line leaves out the hyperfine field of that order, which would split it.", "The remaining notes are on the crystal's structure and ground state.", "Nearly all the compounds of Cm from which the hull is built are copies of like elements' compounds, so a missing competing phase is likelier than usual.", "The gap of a halide in r²SCAN+rVV10 is typically 25 to 35% too narrow, by our tests.", "With spin–orbit coupling a gap in r²SCAN+rVV10 is usually too narrow, so it needn't be nearer the real one than the gap without.", "r²SCAN+rVV10 can choose the wrong magnetic order, or give one to a crystal that really has none."], "caution": "The crystal's structure or ground state is in some doubt; see the notes after the results.", "values": {"sites": {"Cs": {"Vzz_1e21_V_per_m2": 0.0}, "Li": {"Vzz_1e21_V_per_m2": 0.0}, "Cm": {"Vzz_1e21_V_per_m2": 0.0}, "I": {"Vzz_1e21_V_per_m2": 13.8, "asymmetry": 0.0, "Vzz_axis": "along ⟨100⟩ (along its bonds to Cm and Li)", "isotope": "127I", "quadrupole_coupling_size_MHz": 230, "highest_NQR_line_MHz": 69.0}}}, "structure": {"cell": {"a": 11.948}, "sites": [["Cs", "8c", 0.25, 0.25, 0.25], ["Li", "4a", 0, 0, 0], ["Cm", "4b", 0.5, 0.5, 0.5], ["I", "24e", 0.2452, 0, 0]], "relaxed_in": "r²SCAN+rVV10", "starting_structure": "a guess, made by putting other elements into another crystal's structure, with its cell estimated from like compounds, by learned potentials and a fit to DFT's volumes"}, "ground_state": {"method": "r²SCAN+rVV10", "program": "dft", "energy_above_hull_meV_per_atom": 3, "magnetic_order": "ferromagnetic", "kind_of_order_is_decided_in_this_method": false}, "notes_on_the_results": {"notes": ["Among the atoms of I, Vzz lies along 3 different directions.", "By Löwdin's projections, I's p orbital along the axis of Vzz holds 1.74 electrons, and the two across it 1.83 each on average. These counts move charge from anions to cations, so they compare only between sites with like neighbours, and to about 0.03 electron. In our tests an imbalance of under 0.2 electron followed the gradient poorly.", "The remaining notes are on the crystal's structure and ground state.", "The magnetic order is undecided, since the lowest states are too close to rank with confidence. The spins lie 8.4 Å or more apart and hardly couple, so they would be paramagnetic at all but the lowest temperatures."]}, "run_times": {"this_property": ["r²SCAN+rVV10 single point with electric field gradients (10 atoms, 128 k-points, spin-polarised): 45 s on 4 vCPUs (AMD EPYC).", "r²SCAN+rVV10 single point (10 atoms, 128 k-points, spin-polarised): 90 s on 4 vCPUs (Intel Xeon).", "Together these used 9.0 vCPU-minutes."]}}